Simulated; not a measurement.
{"formula": "HfZrNiIr", "space_group": "F-43m", "property": "relaxed structure and formation energy", "method": {"name": "r²SCAN", "program": "dft", "known_error": "On alloys and other crystals with few anions or none in our tests, it missed measured formation enthalpies by 0.05 eV per atom and volumes by 1.5% on average. Its competing phases and elements may have used any of our builds. Put on one zero, their energies agreed within 0.13 meV per atom in nine of ten, but about one magnetic run in fifty ended in another state."}, "notes": ["A learned potential took the relaxation's first steps, and DFT finished it. No distortion of lower symmetry was looked for, except any that an order of spins or orbitals brings, so the crystal may be unstable against one.", "The values with spin–orbit coupling rest on a further run, with no atom moved. All the others leave it out.", "The hull is built from a list of measured and predicted phases of these elements, in the same method. Most of those were relaxed by a learned potential and then loosely by DFT, which in a few left the potential's cell as it was.", "In our tests the cohesive energies of 22 transition metals missed by 0.4 eV per atom on average, and a compound carries its elements' errors in proportion.", "The states at the Fermi level are averaged over about 0.1 eV.", "Our list of phases has no other structure of this formula, so none was compared."], "values": {"formation_energy_eV_per_atom": -0.675, "energy_above_hull_meV_per_atom": 82, "cohesive_energy_eV_per_atom": 6.63, "band_gap_eV": 0.0, "states_at_fermi_level_per_eV_per_atom": 0.79, "unenhanced_sommerfeld_coefficient_mJ_per_K2_per_mol_of_atoms": 1.86, "density_g_per_cm3": 12.76, "volume_Å3_per_atom": 16.93, "magnetic_order": "none", "formation_energy_with_spin_orbit_eV_per_atom": -0.68, "band_gap_with_spin_orbit_eV": 0.0, "states_at_fermi_level_with_spin_orbit_per_eV_per_atom": 0.79, "dimensions_of_bonding": 3, "is_polar": false, "nearest_neighbours_Å": {"Hf–Ir": 2.8, "Hf–Ni": 2.8, "Zr–Ni": 2.8}, "neighbours": {"Hf": "4 Ni at 2.80 Å, 4 Ir at 2.80 Å and 6 Zr at 3.24 Å", "Zr": "4 Ni at 2.80 Å, 4 Ir at 2.80 Å and 6 Hf at 3.24 Å", "Ni": "4 Zr at 2.80 Å, 4 Hf at 2.80 Å and 6 Ir at 3.24 Å", "Ir": "4 Hf at 2.80 Å, 4 Zr at 2.80 Å and 6 Ni at 3.24 Å"}, "lowest_mixture_of_other_formulas": [{"formula": "ZrNi", "space_group": "Cmcm", "share_of_atoms": 0.333, "formation_energy_eV_per_atom": -0.456, "structure_is_from": "the Materials Project"}, {"formula": "Hf2NiIr", "space_group": "P2_1/m", "share_of_atoms": 0.333, "formation_energy_eV_per_atom": -0.779, "structure_is_by_analogy": true}, {"formula": "HfZrIr2", "space_group": "Cmcm", "share_of_atoms": 0.333, "formation_energy_eV_per_atom": -1.036, "structure_is_from": "OQMD"}], "energy_above_that_mixture_meV_per_atom": 82}, "structure": {"cell": {"a": 6.471}, "sites": [["Hf", "4a", 0, 0, 0], ["Zr", "4b", 0.5, 0.5, 0.5], ["Ni", "4c", 0.25, 0.25, 0.25], ["Ir", "4d", 0.75, 0.75, 0.75]], "relaxed_in": "r²SCAN", "before_relaxation": {"source": "a calculated one from the Alexandria database", "space_group": "F-43m", "cell": {"a": 6.506}, "sites": [["Hf", "4a", 0, 0, 0], ["Zr", "4b", 0.5, 0.5, 0.5], ["Ni", "4c", 0.25, 0.25, 0.25], ["Ir", "4d", 0.75, 0.75, 0.75]]}}, "notes_on_the_results": {"notes": ["The formation energy is relative to hcp Hf, ω-Zr (lower in r²SCAN than its usual form), ferromagnetic fcc Ni and fcc Ir.", "No lower state came from starting with parallel or opposed spins."]}, "run_times": {"relaxation_and_ground_state": ["The learned potential PET-OMat, first guess at the structure, which DFT may not use (4 atoms): 9 s on 4 vCPUs (AMD EPYC).", "r²SCAN single point, 7 runs: from 5 s (4 atoms, 8×8×8 k-mesh, light settings) to 23 s (8 atoms, 256 k-points, spin-polarised, light settings) on 4 vCPUs, summing to 76 s.", "r²SCAN relaxation, 2 runs (4 atoms, 4 steps): 11 s (8×8×8 k-mesh) and 19 s (15×15×15 k-mesh) on 4 vCPUs.", "r²SCAN single point with band energies (4 atoms, 9×9×9 k-mesh, bands at 108 k-points): 10 s on 4 vCPUs (AMD EPYC).", "r²SCAN single point with density of states (4 atoms, 2,000 k-points): 12 s on 4 vCPUs (AMD EPYC).", "r²SCAN+SOC single point with density of states (4 atoms, 2,000 k-points): 17 s on 16 vCPUs (AMD EPYC).", "Together these used 14 vCPU-minutes."]}}